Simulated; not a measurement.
{"material": "amorphous SiO₂/largely crystalline HfO₂ with an oxide layer of Gd, at 3.6×10¹⁴ cations/cm²", "family": "thinner and thicker dipole layers between amorphous silica and largely crystalline hafnia", "design": {"dopant": "Gd", "codopant": null, "share": 50, "cations": 4}, "added_cations_1e14_per_cm2": {"Gd": 3.63}, "method": "Learned potentials made this structure. NEP89 quenched the two films, and PET-MAD relaxed them, and then, with every mass set to 25 u, melted the middle of the stack at 5000 K, held it at 3200 K for 4.5 ps, cooled it to 1400 K in 9 ps and then to 100 K, and relaxed it. r²SCAN in VASP at 420 eV (PAW, Γ point, dipole correction) then relaxed it for up to 12 steps, towards 0.12 eV/Å. Atoms tagged 0 stayed where the potentials put them, and those tagged 2 moved as one body. A threshold shift is the vacuum step of a blank, which is the same stack with a layer of HfO₂, less this stack's. The learned potential is poor for open 4f shells, so it melted Y in place of Gd, and only the DFT relaxation tells the two apart. There Gd is trivalent, with its 4f electrons held in the core, so their levels are left out of the gap. Our DFT code has no PAW file of Eu, Gd or Yb with 4f in the core, so VASP calculated these cells. The undoped ones are our DFT code's. The blank's layer has as many cations as this one. What HSE06 adds to the blank is taken from a blank with eight. No cell was tested for whether bonds still join the silica to the hafnia.", "check_against_measurements": "At this dose the method failed its check. With La, Al and Y, mean shifts from the blank were 0.165 V off, where predicting no shift gives 0.166, though the three came out in the measured order. From the stack with no layer, which wasn't the check's zero, they were 0.05 V off. The measured values were interpolated or scaled from other doses, and the other elements and quantities are unchecked at this one. Measured with Gd alone, in other stacks: about −0.35 V from a cap of unknown dose, though +0.11 V without the gate's silicon overlayer (Caraveo-Frescas et al., Applied Physics Letters, 2012).", "limits": "There is no silicon channel, gate metal or fixed charge, and the layer was put at the interface by hand. The potentials have no explicit long-range electrostatics. PET-MAD's energies favour large dipoles more than r²SCAN's do, so it probably exaggerates differences between layers. The slab's free faces can set its gap. The melt's height is fixed by an assumed volume for each oxide, which the added thickness mostly repeats.", "note": "This is one small glass. Its step scatters from glass to glass by 0.6 to 1.2 V, depending on the layer, so only the mean of many is a prediction. A state's shares are of its weight inside VASP's PAW spheres, and another division would give other shares.", "zero_of_the_shifts": "The blank only adds HfO₂ to HfO₂, which should shift nothing, yet its vacuum step lies 0.21 ± 0.05 V from that of the stack with no layer, for an unknown cause. So the zero of these shifts is unsure by about that much, and those from the blank were mostly more negative than the measured ones.", "threshold_shift_of_all_cells_V": {"mean": -0.266, "standard_error": 0.08, "cells": 127, "mean_from_the_stack_with_no_layer": -0.051}, "r2SCAN": {"vacuum_step_hafnia_less_silica_eV": 0.003, "slab_gap_eV": 4.127, "highest_filled_state_shares": {"O": 0.95, "Si": 0.0, "Hf": 0.05, "Gd": 0.0}, "lowest_empty_state_shares": {"O": 0.36, "Si": 0.19, "Hf": 0.06, "Gd": 0.38}, "threshold_shift_V": -1.391, "largest_force_left_eV_per_angstrom": 0.185, "dopants": {"Gd": {"effective_coordination_number": 4.45, "oxygen_bond_angstrom": 2.224, "share_of_its_oxygens_on_Si": 0.12, "share_of_its_oxygens_on_Hf": 0.88}}, "Si_O_Si_bridges": 46, "oxygens_on_one_Si": 4, "O_O_bonds": 0}, "structure_from_the_learned_potentials": {"cell_angstrom": [10.5, 10.5, 28.0], "elements": "O O Si O Si O O O O O Si Si O O O O O O O Si O O Si O O O O O Si O O O O Si O Si O Si O O Si O O O Si O O O Si O Si Si Si Si Si O O O O O O O O O Si Si Si Si O Si O Si O O O Hf O O O O O O O Hf Hf O O O O O Hf Hf O O O O O O Hf Hf O O Hf O Hf O O Hf Hf O Hf Hf O O Hf O Hf O O Hf O O O O O O Hf O Hf O O Hf O O O Hf O Hf Hf O O Hf Hf O Gd O O O O O Gd Gd O Gd", "tags": "1110110010000111110001001100101010111010100110110100000000110000011111112122121211122221112122111121111112211221122212222121222211221112112221121111111111", "positions_angstrom": [[2.856, 3.558, 11.863], [10.222, 4.627, 9.646], [2.397, 0.275, 9.652], [2.556, 7.418, 8.852], [1.693, 0.665, 12.491], [2.082, 9.722, 13.104], [2.048, 0.667, 8.025], [3.734, 3.728, 6.092], [1.431, 9.536, 10.0], [0.396, 8.59, 7.808], [4.088, 7.032, 8.502], [5.14, 9.681, 6.973], [4.251, 5.845, 7.414], [2.345, 2.876, 16.897], [3.926, 10.278, 10.076], [7.806, 1.206, 12.851], [0.208, 7.251, 10.054], [0.837, 5.432, 11.849], [7.866, 5.01, 7.702], [4.957, 4.532, 6.776], [5.914, 10.472, 8.174], [8.268, 10.478, 9.42], [1.022, 4.642, 8.665], [4.654, 8.32, 7.712], [6.588, 1.592, 10.619], [6.273, 9.028, 10.322], [7.579, 8.41, 8.003], [7.849, 2.363, 8.442], [9.326, 1.764, 12.459], [9.134, 9.117, 5.931], [0.056, 0.709, 12.717], [1.551, 3.405, 7.753], [7.08, 4.342, 10.101], [1.189, 8.236, 9.156], [5.51, 10.461, 12.407], [10.201, 5.865, 10.742], [4.458, 8.264, 11.887], [7.139, 3.821, 8.522], [3.414, 6.006, 11.882], [9.204, 5.132, 5.56], [2.312, 4.957, 11.337], [6.347, 9.361, 5.897], [3.873, 10.435, 6.3], [2.26, 4.925, 9.7], [4.98, 9.59, 11.122], [7.524, 7.031, 5.816], [6.074, 6.082, 12.022], [2.592, 1.649, 13.467], [2.306, 0.413, 6.442], [1.988, 1.193, 10.936], [7.704, 5.474, 6.154], [7.001, 9.549, 8.998], [0.225, 5.644, 5.947], [2.143, 3.384, 6.212], [7.676, 8.526, 6.378], [5.615, 3.677, 7.993], [6.231, 4.824, 5.747], [2.024, 1.841, 5.708], [4.93, 6.645, 9.796], [9.198, 2.03, 10.84], [0.423, 7.21, 5.491], [0.58, 5.734, 7.541], [1.295, 9.807, 5.776], [1.266, 4.502, 5.382], [0.193, 8.676, 6.216], [4.736, 6.751, 11.385], [7.341, 5.069, 11.539], [8.028, 1.521, 9.833], [8.719, 5.954, 11.383], [6.31, 1.409, 12.21], [5.136, 2.407, 12.671], [3.621, 2.882, 13.133], [9.201, 6.985, 20.783], [2.272, 5.641, 16.998], [7.452, 9.738, 22.556], [5.704, 8.449, 22.177], [9.521, 5.734, 16.857], [2.206, 4.465, 20.593], [10.285, 7.881, 15.586], [3.956, 2.055, 22.615], [8.312, 8.183, 17.733], [2.324, 8.144, 16.678], [5.767, 8.123, 17.019], [9.208, 3.207, 22.181], [0.453, 0.621, 21.082], [5.71, 4.457, 20.596], [0.457, 2.055, 22.61], [3.932, 3.099, 18.862], [0.526, 0.416, 18.922], [7.351, 0.198, 18.825], [9.202, 8.45, 22.175], [9.237, 9.704, 18.484], [3.949, 9.74, 22.551], [7.453, 7.298, 22.603], [3.923, 0.39, 18.87], [0.492, 5.727, 18.977], [4.018, 5.654, 18.941], [4.405, 7.199, 15.021], [7.453, 5.866, 21.076], [5.585, 9.555, 18.395], [5.431, 0.206, 16.673], [7.425, 5.525, 18.95], [8.326, 7.339, 15.94], [7.144, 2.449, 15.124], [2.188, 9.525, 18.417], [3.951, 7.3, 22.602], [3.954, 4.495, 22.548], [2.242, 4.24, 18.489], [7.484, 1.774, 16.988], [0.449, 9.741, 22.547], [3.952, 5.868, 21.076], [8.403, 3.805, 14.652], [7.369, 4.119, 12.824], [7.458, 2.053, 22.618], [3.954, 0.621, 21.089], [0.455, 4.496, 22.544], [4.057, 6.885, 17.168], [5.707, 9.708, 20.598], [2.204, 6.988, 20.779], [5.708, 3.204, 22.183], [2.206, 1.736, 20.794], [5.624, 2.713, 17.116], [5.703, 6.982, 20.786], [0.397, 3.274, 18.637], [2.201, 9.711, 20.593], [9.206, 4.46, 20.593], [2.206, 3.207, 22.179], [5.707, 1.732, 20.801], [3.926, 1.756, 17.337], [7.606, 3.052, 18.534], [9.204, 1.736, 20.797], [7.455, 0.619, 21.09], [0.461, 8.443, 18.461], [9.145, 0.436, 16.878], [7.594, 5.623, 15.065], [2.202, 8.452, 22.172], [3.881, 8.376, 18.672], [5.748, 4.288, 18.478], [0.453, 5.87, 21.071], [7.458, 4.494, 22.551], [9.198, 9.711, 20.596], [9.163, 4.434, 18.417], [0.668, 6.826, 17.255], [0.454, 7.3, 22.598], [0.443, 1.805, 17.118], [5.325, 5.322, 16.775], [7.433, 8.551, 14.704], [2.13, 0.219, 16.688], [9.74, 2.99, 13.413], [3.865, 3.875, 14.337], [1.392, 9.262, 15.072], [5.502, 9.09, 14.973], [9.166, 3.132, 16.532], [5.4, 5.322, 14.57]]}, "structure_after_r2SCAN": {"cell_angstrom": [10.5, 10.5, 28.0], "elements": "O O Si O Si O O O O O Si Si O O O O O O O Si O O Si O O O O O Si O O O O Si O Si O Si O O Si O O O Si O O O Si O Si Si Si Si Si O O O O O O O O O Si Si Si Si O Si O Si O O O Hf O O O O O O O Hf Hf O O O O O Hf Hf O O O O O O Hf Hf O O Hf O Hf O O Hf Hf O Hf Hf O O Hf O Hf O O Hf O O O O O O Hf O Hf O O Hf O O O Hf O Hf Hf O O Hf Hf O Gd O O O O O Gd Gd O Gd", "tags": "1110110010000111110001001100101010111010100110110100000000110000011111112122121211122221112122111121111112211221122212222121222211221112112221121111111111", "positions_angstrom": [[2.683, 3.544, 11.86], [10.227, 4.631, 9.654], [2.354, 0.296, 9.636], [2.556, 7.418, 8.852], [1.619, 0.686, 12.434], [1.951, 9.711, 12.99], [2.048, 0.667, 8.025], [3.734, 3.728, 6.092], [1.424, 9.535, 9.997], [0.396, 8.59, 7.808], [4.088, 7.032, 8.502], [5.14, 9.681, 6.973], [4.251, 5.845, 7.414], [1.541, 3.274, 16.588], [3.884, 10.319, 10.019], [7.676, 1.15, 12.849], [0.188, 7.268, 10.018], [0.838, 5.528, 11.834], [7.866, 5.01, 7.702], [4.957, 4.532, 6.776], [5.914, 10.472, 8.174], [8.246, 10.499, 9.455], [1.022, 4.642, 8.665], [4.654, 8.32, 7.712], [6.543, 1.637, 10.606], [6.234, 9.049, 10.313], [7.579, 8.41, 8.003], [7.849, 2.363, 8.442], [9.174, 1.823, 12.6], [9.134, 9.117, 5.931], [-0.011, 0.804, 12.81], [1.551, 3.405, 7.753], [7.043, 4.429, 10.02], [1.189, 8.236, 9.156], [5.332, 10.56, 12.336], [10.187, 5.898, 10.723], [4.362, 8.281, 11.795], [7.139, 3.821, 8.522], [3.496, 5.931, 11.909], [9.204, 5.132, 5.56], [2.288, 4.983, 11.337], [6.347, 9.361, 5.897], [3.873, 10.435, 6.3], [2.261, 4.955, 9.697], [4.922, 9.628, 11.074], [7.524, 7.031, 5.816], [6.116, 6.142, 11.952], [2.62, 1.563, 13.402], [2.306, 0.413, 6.442], [1.873, 1.225, 10.884], [7.704, 5.474, 6.154], [7.001, 9.549, 8.998], [0.225, 5.644, 5.947], [2.143, 3.384, 6.212], [7.676, 8.526, 6.378], [5.615, 3.677, 7.993], [6.231, 4.824, 5.747], [2.024, 1.841, 5.708], [4.934, 6.63, 9.773], [9.132, 2.072, 10.949], [0.423, 7.21, 5.491], [0.58, 5.734, 7.541], [1.295, 9.807, 5.776], [1.266, 4.502, 5.382], [0.193, 8.676, 6.216], [4.763, 6.77, 11.352], [7.334, 5.122, 11.444], [8.008, 1.55, 9.878], [8.706, 6.019, 11.337], [6.202, 1.482, 12.197], [5.018, 2.525, 12.542], [3.522, 2.89, 13.1], [8.353, 7.384, 20.474], [1.428, 6.016, 16.73], [6.603, 10.137, 22.247], [4.856, 8.848, 21.868], [8.736, 5.995, 16.558], [1.357, 4.864, 20.284], [9.488, 8.124, 15.21], [3.107, 2.454, 22.306], [7.557, 8.5, 17.286], [1.444, 8.507, 16.492], [4.836, 8.57, 16.785], [8.359, 3.606, 21.872], [-0.396, 1.02, 20.773], [4.861, 4.856, 20.287], [-0.391, 2.454, 22.301], [3.133, 3.499, 18.519], [-0.328, 0.782, 18.609], [6.506, 0.541, 18.52], [8.354, 8.849, 21.866], [8.403, 10.016, 18.169], [3.1, 10.139, 22.242], [6.604, 7.697, 22.294], [3.06, 0.827, 18.531], [-0.371, 6.1, 18.692], [3.142, 6.044, 18.674], [3.424, 7.54, 14.856], [6.605, 6.265, 20.768], [4.676, 9.995, 18.134], [4.668, 0.659, 16.415], [6.616, 5.909, 18.645], [7.584, 7.502, 15.589], [6.505, 2.521, 14.869], [1.32, 9.937, 18.131], [3.102, 7.699, 22.294], [3.105, 4.894, 22.24], [1.42, 4.606, 18.195], [6.607, 2.05, 16.842], [-0.4, 10.14, 22.238], [3.103, 6.268, 20.768], [7.772, 3.89, 14.54], [7.422, 3.979, 12.529], [6.609, 2.452, 22.309], [3.105, 1.02, 20.78], [-0.394, 4.895, 22.235], [3.181, 7.302, 16.986], [4.859, 10.107, 20.289], [1.356, 7.387, 20.47], [4.859, 3.603, 21.874], [1.358, 2.135, 20.486], [4.872, 3.17, 16.808], [4.854, 7.381, 20.477], [-0.399, 3.643, 18.338], [1.352, 10.11, 20.284], [8.357, 4.86, 20.284], [1.358, 3.606, 21.87], [4.858, 2.132, 20.492], [3.156, 2.208, 16.976], [6.73, 3.391, 18.384], [8.356, 2.135, 20.488], [6.606, 1.018, 20.781], [-0.394, 8.812, 18.186], [8.293, 0.75, 16.608], [6.876, 5.672, 14.785], [1.354, 8.851, 21.863], [2.999, 8.803, 18.449], [4.961, 4.667, 18.22], [-0.396, 6.27, 20.762], [6.609, 4.893, 22.242], [8.349, 10.11, 20.287], [8.324, 4.749, 18.175], [-0.184, 7.177, 17.003], [-0.395, 7.699, 22.29], [-0.376, 2.156, 16.76], [4.558, 5.812, 16.6], [6.365, 8.395, 14.351], [1.309, 0.559, 16.355], [9.442, 2.884, 13.789], [3.603, 3.848, 14.345], [0.647, 9.53, 14.755], [4.576, 9.397, 14.695], [8.26, 3.435, 16.466], [4.655, 5.748, 14.467]]}, "run_times": ["melt and quench of 2 cells with the learned potential PET-MAD, 64 runs (154 atoms): 1,945 to 4,539 s each on 4 vCPUs (AMD EPYC, Intel Xeon).", "r²SCAN relaxation in VASP, 128 runs (154 atoms): 628 to 22,147 s each on 16 vCPUs (AMD EPYC, Intel Xeon).", "HSE06 single point in VASP, 4 runs (154 atoms): 990 to 1,889 s each on 16 vCPUs (AMD EPYC)."]}